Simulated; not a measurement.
{"formula": "SiP2O7", "space_group": "P2_1/c", "property": "large polarons", "method": {"name": "r²SCAN, by Fröhlich's model and Feynman's solution of it, from the band masses, the Born charges and the vibrations at Γ", "program": "dft", "known_error": "In our tests on six simple semiconductors and halides, the electrons' coupling lay within 20% of the value that follows from measurements in five (listed by Devreese, arXiv:cond-mat/0004497) and was half of it in CuCl (whose measured phonon we took from memory), and holes, edges of d or f bands and compounds of Pb, Bi or Po weren't tested."}, "notes": ["Masses are in electron masses, at the polar phonons' energy from each band edge, and α is the Fröhlich coupling. The model leaves out short-range forces, which can trap a carrier whatever its α.", "The remaining notes are on the crystal's structure and ground state.", "The gap in r²SCAN is typically 20 to 30% too narrow, by our tests."], "caution": "Some of these results are doubtful; see the notes after them.", "values": {"electron_frohlich_coupling": 1.81, "electron_polaron_binding_meV": 197, "electron_polaron_mass_m_e": 0.71, "hole_frohlich_coupling": 4.44, "hole_polaron_binding_meV": 506, "hole_polaron_mass_m_e": null, "mean_longitudinal_polar_phonon_meV": 107}, "structure": {"cell": {"a": 4.307, "b": 7.156, "c": 6.294, "beta": 103.78}, "sites": [["Si", "2a", 0, 0, 0], ["P", "4e", 0.3871, 0.1117, 0.6833], ["O", "2d", 0.5, 0, 0.5], ["O", "4e", 0.1495, 0.5107, 0.2626], ["O", "4e", 0.2359, 0.207, 0.0913], ["O", "4e", 0.3102, 0.6433, 0.639]], "relaxed_in": "r²SCAN", "starting_structure": "a calculated one from the Materials Project"}, "ground_state": {"method": "r²SCAN", "program": "dft", "energy_above_hull_meV_per_atom": 63, "magnetic_order": "none"}, "notes_on_the_results": {"notes": ["ε∞ is 2.91 and ε₀ is 8.07, and 1/ε∞ − 1/ε₀, as a mean over directions, is 0.220. The longitudinal polar modes that screen most lie between 70 and 162 meV.", "Electrons, at Γ: the conductivity mass is 0.50, and α uses ⟨√m⟩² = 0.51. Summed over the polar modes, α is 1.81, and with a mean phonon of 107 meV the length √(ħ/2mω) is 8.4 Å. The polaron is bound by 197 meV, and its mass is 0.71.", "Holes, at Γ: the conductivity mass is 2.6, and α uses ⟨√m⟩² = 3.1. Summed over the polar modes, α is 4.44, and with a mean phonon of 107 meV the length √(ħ/2mω) is 3.4 Å. The polaron is bound by 506 meV, and its mass is 13. With the band's anisotropy, the coupling is taken to add to the polaron's mass as α = 5.56 would in a round band. By direction and band, the masses run from about 1.2 to 11 or more, so one mass stands for them only roughly. The polaron's mass counts as no value, since at so strong a coupling it rises steeply with any error in α, and the carrier may trap itself.", "The remaining notes are on the crystal's structure and ground state.", "The crystal lies 63 meV per atom above another structure of this formula, a measured one (COD 8103663) in space group P2_1/c too but with its atoms arranged differently."]}, "run_times": {"this_property": ["r²SCAN DFPT Γ-point phonons, permittivity and Born charges with their ground state (20 atoms, 48 k-points, further k-points of its own for the field's response): 45 s on 16 vCPUs (Intel Xeon).", "r²SCAN single point with band energies (20 atoms, 48 k-points, bands at 105 k-points): 14 s on 16 vCPUs (Intel Xeon).", "Together these used 16 vCPU-minutes."]}}